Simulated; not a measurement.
{"formula": "BiNiV2O8", "space_group": "P-3m1", "property": "orbital make-up of the electronic states", "method": {"name": "r²SCAN+U (U = 2.4 eV on Ni and 1 eV on V), with Löwdin's projections of the states", "program": "our DFT code", "known_error": "In our tests on eleven compounds of Cr to Ni, VASP's U, which acts on other orbitals than our DFT code's, gave the d states 1 to 9 points more of the valence edge, in one made the lowest empty state another band's, and moved the d states' centre up by up to 0.4 eV and the anion's p down by up to 0.6 in the five where those were compared, while another choice of orbitals often changes a share by 10 to 60% of itself."}, "notes": ["Our DFT code projects the states on free atoms' orbitals, made orthogonal by Löwdin's method, and our own script averages over energy, so counts and shares are approximate.", "A shell's centre is the mean energy of the middle 80% of its filled states, over all its element's atoms, and its marks are the means around their 10% and 90% points. Its count includes its share of the bonds, so a formally empty shell has one too.", "What a shell has below the lowest energy that is counted, as in the 2s bands of N, O and F, is left out, so its count can be short.", "Energies are from the valence-band top, and states are counted down to −12 eV, or −17 for Bi 6s. A shell may have gaps between its marks, so its centre is a mean and needn't be a level. Weight in a distant band can pull a mark far out, and the centre too.", "The U lowers the filled states of the shell that it acts on and raises the empty ones, so these figures depend on its size.", "The shares of the highest filled and the lowest empty state are means over any states that are degenerate with them. Those within 0.3 eV can differ, since a flatter band nearby can outweigh that state.", "The rest of the states lies in shells that aren't named, such as most elements' outer s, or in no orbital, as between the atoms. Most metals' empty p shells aren't projected on, so their neighbours' counts and shares take in part of that weight.", "These states are calculated without spin–orbit coupling, which would split Bi 6p.", "The remaining notes are on the crystal's structure and ground state.", "In our tests on oxides of divalent Mn or Ni, the gap in r²SCAN with a U was mostly too narrow, by up to 1.8 eV.", "r²SCAN+U can choose the wrong magnetic order, or give one to a crystal that really has none."], "caution": "The crystal's structure or ground state is in some doubt; see the notes after the results.", "structure": {"cell": {"a": 5.649, "c": 5.991}, "sites": [["Bi", "1a", 0, 0, 0], ["Ni", "1b", 0, 0, 0.5], ["V", "2d", "1/3", "2/3", 0.203], ["O", "2d", "1/3", "2/3", 0.9351], ["O", "6i", 0.1596, 0.8404, 0.2797]], "relaxed_in": "r²SCAN+U (U = 2.4 eV on Ni and 1 eV on V)", "starting_structure": "a calculated one from the Alexandria database"}, "values": {"filled_shells": {"Bi 6s": {"electrons_per_atom": 1.6, "centre_eV": -8.49, "lower_mark_eV": -9.8, "upper_mark_eV": -1.2}, "Bi 6p": {"electrons_per_atom": 1.1, "centre_eV": -4.43, "lower_mark_eV": -5.8, "upper_mark_eV": -1.8}, "Ni 3d": {"electrons_per_atom": 8.1, "centre_eV": -2.94, "lower_mark_eV": -5.7, "upper_mark_eV": -1.1}, "V 3d": {"electrons_per_atom": 2.9, "centre_eV": -3.5, "lower_mark_eV": -5.1, "upper_mark_eV": -1.9}, "O 2p": {"electrons_per_atom": 4.8, "centre_eV": -2.78, "lower_mark_eV": -5.0, "upper_mark_eV": -1.1}}, "shares_within_0.3_eV_of_the_valence_band_top_percent": {"O 2p": 73, "Bi 6s": 17, "V 3d": 4, "Ni 3d": 2, "the rest": 4}, "shares_within_0.3_eV_of_the_conduction_band_bottom_percent": {"O 2p": 68, "Bi 6s": 16, "V 3d": 6, "Ni 3d": 5, "the rest": 5}, "shares_of_the_highest_filled_state_percent": {"O 2p": 79, "Bi 6s": 17, "V 3d": 4, "the rest": 1}, "shares_of_the_lowest_empty_state_percent": {"O 2p": 60, "Bi 6s": 15, "Ni 3d": 14, "V 3d": 1, "the rest": 10}, "other_spins_edge_below_the_valence_band_top_eV": 0.6, "other_spins_edge_above_the_conduction_band_bottom_eV": 2.68, "top_and_bottom_have_opposite_spins": true}, "ground_state": {"method": "r²SCAN+U", "program": "our DFT code", "energy_above_hull_meV_per_atom": 142, "magnetic_order": "ferromagnetic"}, "notes_on_the_results": {"notes": ["The remaining notes are on the crystal's structure and ground state.", "The electrons with a U may settle in several states, and this is the lowest that a search found in this cell."]}, "run_times": {"this_property": ["Our DFT code, r²SCAN+U single point with density of states (12 atoms, 180 k-points, 1,440-point k-mesh for the density of states, spin-polarised): 31 s on 16 vCPUs (AMD EPYC)."]}}